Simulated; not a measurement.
{"formula": "Zn3InAlO6", "space_group": "R3m", "property": "Seebeck coefficient against doping and temperature", "of": {"carriers": "electrons"}, "method": {"name": "Boltzmann equation at a constant relaxation time, on HSE06's bands with spin–orbit coupling, as our own script fitted them to its levels and r²SCAN's", "program": "The DFT code and BoltzTraP2 26.3.1", "known_error": "In our only tests with gaps over 1 eV in r²SCAN, on three oxides and TiCoSb, whose gaps reach 2.2 eV, it fell short of all 14 measured coefficients, typically by a third. Our checks add no k-points between the lines that a note describes, so a value can occasionally be off by several times what they show, above all where many bands cross near an edge, as in a supercell."}, "notes": ["Each mass is that of one parabolic band with as many electrons and the same conductivity or Seebeck coefficient.", "The values without an axis are for grains of all orientations side by side.", "While one sign of carrier conducts, the coefficient depends on how the relaxation time changes with energy, and not on its length. The second set of values has scattering in proportion to the density of states, which in doped crystals missed measurements by more, nearly always falling short, and sometimes had the wrong sign.", "The highest power factor is sought among the dopings of 10¹⁷ to 10²¹ per cm³ that give the coefficient the carriers' own sign, and leave the Fermi level within 0.5 eV of the gap.", "Doping only moves the Fermi level in the static crystal's bands, which is crude at 10²¹ per cm³. Phonon drag and polarons are left out, and whether the crystal can be so doped or so heated isn't calculated.", "The remaining notes are on the crystal's structure and ground state.", "The gap of an oxide of Zn, Cd, In or tetravalent Sn in r²SCAN is often half the real one."], "caution": "Some of these results are doubtful; see the notes after them.", "structure": {"cell": {"a": 3.249, "c": 41.285}, "sites": [["Zn", "3a", 0, 0, 0], ["Zn", "3a", 0, 0, 0.1222], ["Zn", "3a", 0, 0, 0.5184], ["In", "3a", 0, 0, 0.2592], ["Al", "3a", 0, 0, 0.3944], ["O", "3a", 0, 0, 0.0612], ["O", "3a", 0, 0, 0.1699], ["O", "3a", 0, 0, 0.349], ["O", "3a", 0, 0, 0.44], ["O", "3a", 0, 0, 0.5659], ["O", "3a", 0, 0, 0.9527]], "relaxed_in": "r²SCAN", "starting_structure": "a calculated one, made by putting other elements into a structure from the Materials Project or the Crystallography Open Database and relaxing it with the learned potential PET-OMat"}, "values": {"net_doping_per_cm3": [1e+18, 1e+19, 1e+20, 1e+21], "seebeck_coefficient_microvolt_per_K": {"300 K": [-341, -158, -44, null], "600 K": [-431, -238, -83, null], "900 K": [-484, -289, -116, null]}, "seebeck_coefficient_with_scattering_by_density_of_states_microvolt_per_K": {"300 K": [-295, -118, -18, null], "600 K": [-380, -190, -46, null], "900 K": [-431, -237, -76, null]}, "seebeck_coefficient_by_axis_microvolt_per_K": {"a": {"300 K": [-342, -159, -48, null], "600 K": [-435, -243, -92, null], "900 K": [-492, -297, -127, null]}, "c": {"300 K": [-338, -154, -31, null], "600 K": [-420, -226, -55, null], "900 K": [-460, -264, -75, null]}}, "conductivity_over_relaxation_time_1e18_per_ohm_m_s": {"300 K": [0.091, 0.89, 7.8, null], "600 K": [0.086, 0.85, 7.5, null], "900 K": [0.081, 0.8, 7.1, null]}, "conductivity_over_relaxation_time_by_axis_1e18_per_ohm_m_s": {"a": {"300 K": [0.097, 0.96, 8.8, null], "600 K": [0.094, 0.93, 8.7, null], "900 K": [0.091, 0.9, 8.5, null]}, "c": {"300 K": [0.077, 0.75, 5.6, null], "600 K": [0.069, 0.68, 5.0, null], "900 K": [0.06, 0.59, 4.3, null]}}, "fermi_level_above_the_conduction_band_bottom_eV": {"300 K": [-0.04, 0.04, 0.23, null], "600 K": [-0.13, 0.0, 0.22, null], "900 K": [-0.25, -0.06, 0.2, null]}, "conductivity_mass_in_electron_masses": {"300 K": [0.31, 0.32, 0.36, null], "600 K": [0.33, 0.33, 0.38, null], "900 K": [0.35, 0.35, 0.39, null]}, "seebeck_mass_in_electron_masses": {"300 K": [0.3, 0.3, 0.32, null], "600 K": [0.31, 0.31, 0.31, null], "900 K": [0.31, 0.31, 0.31, null]}, "highest_power_factor_over_relaxation_time_1e10_W_per_m_K2_s": {"300 K": 2.3, "600 K": 6.0, "900 K": 10}, "doping_at_that_power_factor_per_cm3": {"300 K": 1e+19, "600 K": 4e+19, "900 K": 6e+19}, "seebeck_coefficient_at_that_power_factor_microvolt_per_K": {"300 K": -134, "600 K": -139, "900 K": -149}, "gap_of_these_bands_eV": 3.1}, "ground_state": {"method": "r²SCAN", "program": "dft", "energy_above_hull_meV_per_atom": 33, "magnetic_order": "none"}, "notes_on_the_results": {"notes": ["The bands are r²SCAN's, corrected by a fit to HSE06's own levels at 53 k-points. Near the edges the fit misses a point that is left out of it by about 3 meV, on average.", "The bands have a gap of 3.10 eV, against a gap of 1.85 eV in r²SCAN with spin–orbit coupling.", "The sums count the calculated bands' states within 1.2 eV of the band edges, with BoltzTraP2's limit on the Fermi function's argument (fd._FD_XMAX) set to 60. For the second set, our script finds the mean squared velocity at each energy in bins of 0.005 meV, on up to eight randomly shifted k-meshes.", "BoltzTraP2 interpolated the bands from 798 k-points that symmetry leaves distinct, and misses further points near the edges by about 1 meV. The crystal's lattice planes lie up to 13.8 Å apart, so each k-point near a band edge was put on a line of 16 across the zone, at right angles to those planes. As a check, the sums were repeated with lines of half as many, and with a Fourier series that is smoother from one line to the next, each time with other random shifts. That changes the given tables of Seebeck coefficients and conductivities by 1% or less, with a coefficient's size taken as at least 86 μV/K and at most 500.", "A null Seebeck coefficient at one doping is where the Fermi level would lie over 0.5 eV beyond the gap, which wasn't calculated."]}, "run_times": {"this_property": ["r²SCAN+SOC single point with band energies, 3 runs (11 atoms, 100 k-points): from 11 s (bands at 40 k-points) to 11 s (bands at 18 k-points) on 16 vCPUs (AMD EPYC), summing to 33 s.", "r²SCAN+SOC single point with band energies, 2 runs (11 atoms, 100 k-points): 17 s (bands at 5 k-points) and 19 s (bands at 9 k-points) on 4 vCPUs (AMD EPYC).", "Gaussian-process model of a hybrid's correction to the bands, 3 runs: 1 to 3 s each on 4 vCPUs (Intel Xeon), summing to 6 s.", "HSE06+SOC single point with band energies, 2 runs (11 atoms, 25 k-points, light settings): 1.8 min (bands at 20 k-points) and 2.7 min (bands at 28 k-points) on 16 vCPUs (AMD EPYC).", "r²SCAN+SOC single point with band energies, 5 runs (11 atoms, 100 k-points): from 20 s to 49 s (both of those: bands at 144 k-points) on 16 vCPUs (Intel Xeon), summing to 2.5 min.", "BoltzTraP2, band interpolation and Boltzmann transport, 3 runs (11 atoms, 22 bands): from 38 s (406 irreducible k-points) to 80 s (798 irreducible k-points) on 4 vCPUs (AMD EPYC), summing to 3.2 min.", "Together these used 2.3 vCPU-hours."]}}